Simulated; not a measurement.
{"formula": "K3NaPo2", "space_group": "Ibam", "property": "relaxed structure and formation energy", "method": {"name": "r²SCAN+rVV10", "program": "our DFT code", "known_error": "On compounds with a large volume per atom in our tests, it missed measured formation enthalpies by 0.06 eV per atom and volumes by 1.7% on average."}, "notes": ["The values with spin–orbit coupling rest on a further run, with no atom moved. All the others leave it out. In our tests on six compounds, our DFT code and VASP differed by 0.01 eV per atom on average in the coupling's effect on the formation energy.", "The hull is built from a list of measured and predicted phases of these elements, in the same method. Most of those were relaxed by a learned potential and then loosely by DFT, which in a few left the potential's cell as it was.", "Without spin–orbit coupling, which lowers free atoms of Tl, Pb, Bi and Po, the cohesive energy is too high.", "The density takes Po's mass number as 209.", "A label such as K1 counts that element's sites, in the structure's order.", "The formation energy is relative to bcc K, bcc Na and simple cubic Po.", "Our list of phases has no other structure of this formula, so none was compared.", "Nearly all the compounds of Po from which the hull is built are copies of like elements' compounds, so a missing competing phase is likelier than usual.", "Polonium has no stable isotope, so this crystal is radioactive.", "Without spin–orbit coupling, the gap in r²SCAN+rVV10 of a compound of Pb, Bi or Po can be far wider than the real one, as it is in PbTe and Bi₂Te₃.", "With spin–orbit coupling a gap in r²SCAN+rVV10 is usually too narrow, so it needn't be nearer the real one than the gap without."], "values": {"formation_energy_eV_per_atom": -1.029, "energy_above_hull_meV_per_atom": 36, "cohesive_energy_eV_per_atom": 2.49, "band_gap_eV": 1.78, "gap_is_direct": true, "least_direct_gap_eV": 1.78, "density_g_per_cm3": 3.85, "volume_Å3_per_atom": 40.16, "magnetic_order": "none", "formation_energy_with_spin_orbit_eV_per_atom": -0.961, "band_gap_with_spin_orbit_eV": 1.18, "least_direct_gap_with_spin_orbit_eV": 1.18, "dimensions_of_bonding": 3, "is_polar": false, "nearest_neighbours_Å": {"Na–Po": 3.26, "K–Po": 3.46}, "neighbours": {"K1": "4 Po at 3.46 Å, 6 K (2 at 3.66 and 4 at 4.12 Å) and 2 Na at 3.75 Å [distorted cuboctahedron]", "K2": "5 Po at 3.54 to 4.11 Å, 2 Na at 4.07 Å and 6 K (2 at 4.12, 2 at 4.42 and 2 at 4.50 Å)", "Na": "4 Po at 3.26 Å, 2 Na at 3.66 Å and 6 K (2 at 3.75 and 4 at 4.07 Å) [cuboctahedron]", "Po": "2 Na at 3.26 Å and 7 K at 3.46 to 4.11 Å"}, "lowest_mixture_of_other_formulas": [{"formula": "KNaPo", "space_group": "Pnma", "share_of_atoms": 0.5, "formation_energy_eV_per_atom": -1.058, "structure_is_by_analogy": true}, {"formula": "K2Po", "space_group": "Pnma", "share_of_atoms": 0.5, "formation_energy_eV_per_atom": -1.07, "structure_is_by_analogy": true}], "energy_above_that_mixture_meV_per_atom": 36}, "structure": {"cell": {"a": 7.496, "b": 17.572, "c": 7.317}, "sites": [["K", "4a", 0, 0, 0.25], ["K", "8j", 0.2432, 0.3207, 0], ["Na", "4b", 0.5, 0, 0.25], ["Po", "8j", 0.2269, 0.6194, 0]], "relaxed_in": "r²SCAN+rVV10", "before_relaxation": {"source": "a guess, made by putting other elements into another crystal's structure, with its cell estimated from like compounds, by learned potentials and a fit to DFT's volumes", "space_group": "Ibam", "cell": {"a": 8.062, "b": 17.195, "c": 7.234}, "sites": [["K", "4a", 0, 0, 0.25], ["K", "8j", 0.2092, 0.3195, 0], ["Na", "4b", 0.5, 0, 0.25], ["Po", "8j", 0.2234, 0.6168, 0]]}}, "notes_on_the_results": {"notes": ["DFT reaches this structure both by itself and after a learned potential has taken the relaxation's first steps. No distortion of lower symmetry was looked for, except any that an order of spins or orbitals brings, so the crystal may be unstable against one.", "No moments survive from a start with parallel spins.", "The band gap is direct, at Γ."]}, "run_times": {"relaxation_and_ground_state": ["The learned potential PET-MAD, first guess at the structure, which DFT may not use (12 atoms): 16 s on 4 vCPUs (AMD EPYC).", "Our DFT code, r²SCAN+rVV10 single point, 3 runs (12 atoms): from 50 s (16 k-points) to 96 s (24 k-points, spin-polarised) on 4 vCPUs (Intel Xeon), summing to 4.0 min.", "Our DFT code, r²SCAN+rVV10 relaxation, 4 runs (12 atoms): from 16 s (24 k-points, 2 steps) to 4.1 min (24 k-points, 28 steps) on 16 vCPUs (Intel Xeon), summing to 8.0 min.", "Our DFT code, r²SCAN+rVV10 relaxation (12 atoms, 16 k-points, 3 steps): 2.5 min on 4 vCPUs (Intel Xeon).", "Our DFT code, r²SCAN+rVV10 single point with band energies (12 atoms, 24 k-points, bands at 45 k-points): 27 s on 16 vCPUs (Intel Xeon).", "Our DFT code, r²SCAN+rVV10 single point with band energies, 2 runs (12 atoms, 24 k-points): 75 s (bands at 17 k-points) and 78 s (bands at 15 k-points) on 4 vCPUs (Intel Xeon).", "Our DFT code, r²SCAN+rVV10+SOC single point with band energies, 2 runs (12 atoms, 16 k-points): 79 s (bands at 9 k-points) and 6.0 min (with a search for the band edges over many further k-points) on 16 vCPUs (Intel Xeon).", "Together these used 4.8 vCPU-hours."]}}